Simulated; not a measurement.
{"formula": "AgSnO(PO4)", "space_group": "C2/c", "property": "surface energy and band edges", "of": {"face": "(1 1 0)", "termination": "Ag, with O at 0.32 Å and OP at 1.78 Å beneath it as cut"}, "method": {"name": "r²SCAN on a slab, with HSE06 for the band edges that are marked so", "program": "dft", "known_error": "In our tests on ten faces, ionisation energies were on average 0.4 eV off in HSE06 and 0.8 in r²SCAN, and up to 1.1 and 1.7 too low (MgO), and seven faces' affinities 0.3 and 0.4 eV off on average, and up to 0.9 and 1.2; the surface energy is untested."}, "notes": ["The cut isn't flat, but goes round some atoms.", "The cut breaks 10.2 Ag–O (2.23 to 2.63 Å) and 5.1 Sn–O (2.13 Å) bonds per nm², besides 10.2 Ag–O (2.76 Å) contacts, for the two new faces together.", "The slab is bare and stoichiometric. A learned potential (PET-OMat) chose its cut and starting positions, from which r²SCAN relaxed it, with its middle held. A reconstruction may have been missed.", "The values leave out spin–orbit coupling.", "The remaining notes are on the crystal's structure and ground state.", "r²SCAN puts Cu's and Ag's filled d levels too high, so such a compound's gap is typically 0.8 to 1.5 eV too narrow, and can close."], "caution": "Some of these results are doubtful; see the notes after them.", "values": {"surface_energy_J_per_m2": 0.87, "ionisation_energy_eV": 6.02, "electron_affinity_eV": 4.07, "ionisation_energy_hse06_eV": 6.92, "electron_affinity_hse06_eV": 3.72, "gap_at_face_eV": 1.95, "tensile_surface_stress_averaged_over_directions_N_per_m": 2.1, "outer_atoms_move_out_from_slab_middle_A": {"Ag": -0.31}}, "structure": {"cell": {"a": 6.944, "b": 8.795, "c": 7.253, "beta": 116.1}, "sites": [["Ag", "4e", 0, 0.3363, 0.25], ["Sn", "4a", 0, 0, 0], ["P", "4e", 0, 0.6818, 0.25], ["O", "4e", 0, 0.0827, 0.25], ["O", "8f", 0.0905, 0.2173, 0.6317], ["O", "8f", 0.1779, 0.4233, 0.9006]], "relaxed_in": "r²SCAN", "starting_structure": "a calculated one from the Alexandria database", "slab": {"atoms": 64, "thickness_A": 20.3, "surface_cell": {"a": 5.6, "b": 7.25, "gamma": 105.8}}}, "ground_state": {"method": "r²SCAN", "program": "dft", "energy_above_hull_meV_per_atom": 30, "magnetic_order": "none"}, "notes_on_the_results": {"notes": ["Relaxing moves Ag atoms by up to 1.0 Å, so the values are of a face that has rearranged, and may no longer end as it was cut.", "Another cut of this face, which the learned potential puts about as low or lower, wasn't calculated to the end or failed a check."]}, "run_times": {"this_property": ["The learned potential PET-OMat, first guess at the structure, which DFT may not use (16 atoms): 7 s on 4 vCPUs (Intel Xeon).", "The learned potential PET-OMat, screening and relaxations of candidate slabs, 3 runs (at most 128 atoms): from 2.4 min (1 face) to 16 min (15 faces) on 16 vCPUs, summing to 23 min.", "r²SCAN relaxation in a fixed cell, 8 runs (cell with vacuum): from 24 s (48 atoms, 9 k-points, 6 steps) to 77 s (96 atoms, 12 k-points, 7 steps) on 16 vCPUs (AMD EPYC), summing to 5.1 min.", "r²SCAN single point, 12 runs: from 11 s (48 atoms, 6 k-points, cell with vacuum) to 56 s (96 atoms, 12 k-points, cell with vacuum) on 16 vCPUs, summing to 4.7 min.", "r²SCAN single point, 2 runs (16 atoms): 12 s (60 k-points) and 19 s (72 k-points) on 4 vCPUs.", "r²SCAN single point with band energies, 4 runs (cell with vacuum): from 58 s (64 atoms, 12 k-points, bands at 29 k-points) to 98 s (96 atoms, 12 k-points, bands at 17 k-points) on 16 vCPUs (AMD EPYC), summing to 4.7 min.", "r²SCAN single point with band energies, 2 runs (16 atoms, bands at 1 k-point): 13 s (48 k-points) and 13 s (45 k-points) on 4 vCPUs (Intel Xeon).", "HSE06 single point with band energies (16 atoms, 48 k-points, bands at 2 k-points): 19 s on 16 vCPUs (AMD EPYC).", "HSE06 single point, 3 runs (cell with vacuum): from 75 s (64 atoms, 4 k-points) to 2.6 min (64 atoms, 6 k-points) on 16 vCPUs (AMD EPYC), summing to 5.1 min.", "Together these used 12 vCPU-hours.", "These runs were for 4 cuts of its faces together."]}}